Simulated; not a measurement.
{"formula": "Gd3Sc5O12", "space_group": "Ia-3d", "property": "phonon spectrum", "method": {"name": "harmonic phonons by finite displacements in r²SCAN", "program": "The DFT code for the forces and phonopy 4.13 for the interpolation, with our own scripts for the force constants and sums", "known_error": "In our tests of r²SCAN on magnetic insulators, mostly with a U, the highest optical frequency at Γ, without any longitudinal shift, was typically 1% from the measured one and at worst 35% (17 crystals), and the entropy, which lacks the spins' part, up to 22% too low (4)."}, "notes": ["The force constants are from frozen waves at 2 distinct wavevectors, on a superlattice that is at least 12 Å across.", "Its magnetic state has less symmetry than its space group, as has any distortion that comes with it, which can split modes, and where it makes two kinds of one named point, the softer is listed.", "The LO–TO splitting is from Born charges and ε∞ found by perturbation theory with PBEsol, on the crystal as relaxed in PBEsol, so the longitudinal modes and the highest frequency are less sure than the rest.", "The sums over the modes are given whether or not the crystal survives to each temperature, and leave out anharmonicity, thermal expansion and the spins' part.", "An instability between the calculated wavevectors could be missed, as could a weak one to a uniform strain.", "The Debye temperature is that of a Debye spectrum with the same mean frequency, and can lie far from the usual one, which rests on the sound waves.", "The dispersion's lines are in the reciprocal axes of the conventional cell, and run from Γ up to the wave that doubles the primitive cell. A point with * is interpolated, which is least sure for the lowest branches, and can make a real mode imaginary. At ζ = 0 the longitudinal modes have their shift for that direction. The moments make some equivalent directions unlike. Each line is only one of those, and its indices don't say which. Only the lowest and the highest modes are listed, and … stands for the rest.", "The remaining notes are on the crystal's structure and ground state.", "The gap in r²SCAN is typically 20 to 30% too narrow, by our tests.", "r²SCAN can choose the wrong magnetic order, or give one to a crystal that really has none."], "caution": "The crystal's structure or ground state is in some doubt; see the notes after the results.", "values": {"has_imaginary_modes": false, "highest_frequency_cm-1": 742, "optical_frequencies_at_gamma_cm-1": [72, 72, 72, 84, 84, 84, 84, 84, 84, 90, 90, 90, 92, 92, 92, 94, 94, 94, 101, 101, 101, 102, 102, 102, 102, 102, 115, 117, 126, 126, 126, 130, 130, 130, 136, 136, 136, 145, 145, 146, 146, 146, 152, 152, 152, 160, 160, 160, 166, 166, 166, 173, 173, 173, 175, 175, 177, 177, 177, 192, 192, 192, 194, 201, 201, 201, 203, 203, 203, 208, 218, 218, 218, 241, 244, 244, 244, 244, 244, 246, 246, 246, 248, 248, 248, 248, 250, 250, 250, 255, 255, 255, 255, 255, 256, 256, 256, 263, 263, 268, 268, 268, 270, 270, 270, 273, 273, 273, 281, 281, 281, 290, 290, 296, 298, 304, 304, 309, 309, 309, 312, 314, 314, 314, 314, 314, 319, 319, 319, 321, 321, 321, 325, 334, 334, 334, 336, 343, 343, 350, 350, 350, 356, 356, 356, 360, 360, 360, 363, 363, 363, 379, 379, 379, 382, 382, 382, 393, 393, 393, 407, 407, 412, 412, 417, 421, 421, 421, 432, 432, 432, 432, 432, 432, 433, 433, 433, 446, 446, 460, 460, 460, 489, 489, 494, 498, 509, 509, 509, 562, 562, 562, 577, 577, 577, 579, 579, 579, 580, 580, 580, 583, 583, 584, 584, 584, 590, 590, 590, 611, 611, 631, 631, 631, 639, 639, 639, 662, 662, 662, 669, 669, 685, 686, 686, 694, 694, 694, 703, 703, 703, 716, 717, 724, 742, 742, 742], "frequencies_at_zone_boundary_cm-1": {"H": [70, 70, 70, 70, 70, 70, 70, 70, 70, 70, 75, 75, 89, 89, 89, 89, 95, 95, 95, 95, 95, 95, 108, 108, 111, 111, 111, 111, 113, 113, 113, 113, 113, 113, 140, 140, 140, 140, 140, 140, 140, 140, 145, 145, 145, 145, 145, 145, 152, 152, 152, 152, 170, 170, 170, 170, 170, 170, 181, 181, 196, 196, 196, 196, 196, 196, 221, 221, 221, 221, 221, 221, 228, 228, 228, 228, 228, 228, 229, 229, 229, 229, 229, 229, 236, 236, 241, 241, 241, 241, 241, 241, 256, 256, 256, 256, 256, 256, 262, 262, 262, 262, 262, 262, 286, 286, 286, 286, 290, 290, 290, 290, 290, 290, 296, 296, 296, 296, 302, 302, 302, 302, 302, 302, 311, 311, 314, 314, 314, 314, 314, 314, 336, 336, 336, 336, 336, 336, 343, 343, 343, 343, 343, 343, 355, 355, 355, 355, 355, 355, 359, 359, 359, 359, 360, 360, 388, 388, 388, 388, 388, 388, 412, 412, 412, 412, 412, 412, 423, 423, 423, 423, 436, 436, 436, 436, 436, 436, 453, 453, 453, 453, 453, 453, 456, 456, 495, 495, 495, 495, 495, 495, 564, 564, 564, 564, 578, 578, 578, 578, 578, 578, 581, 581, 581, 581, 596, 596, 596, 596, 596, 596, 635, 635, 635, 635, 635, 635, 635, 635, 680, 680, 680, 680, 680, 680, 694, 694, 694, 694, 694, 694, 711, 711, 730, 730, 730, 730, 730, 730]}, "dispersion_cm-1": {"(ζ, 0, 0)": {"ζ = 0": [0, 0, 0, 72, 72, 72, 84, 84, 84, 84, 84, 84, 90, 90, 92, 92, 92, 94, 94, 94, 96, 101, 101, 102, 102, 102, 102, 102, 105, 115, 117, 127, 127, 127, 130, 130, 130, "…", 710, 716, 717, 724, 742, 742, 742], "ζ = 1/2*": [41, 41, 71, 74, 74, 75, 75, 75, 76, 80, 85, 87, 87, 90, 90, 91, 91, 92, 94, 94, 95, 101, "…", 709, 709, 722, 723, 728, 737, 737, 737], "ζ = 1": [70, 70, 70, 70, 70, 70, 70, 70, 70, 70, 75, 75, 89, 89, 89, 89, 95, 95, 95, 95, 95, 95, 108, 108, 111, 111, 111, 111, 113, 113, 113, 113, 113, 113, 140, 140, 140, 140, 140, 140, 140, 140, 145, 145, 145, 145, 145, 145, 152, 152, 152, 152, 170, 170, 170, 170, 170, 170, 181, 181, 196, 196, 196, 196, 196, 196, "…", 635, 635, 635, 635, 635, 635, 680, 680, 680, 680, 680, 680, 694, 694, 694, 694, 694, 694, 711, 711, 730, 730, 730, 730, 730, 730]}, "(ζ, ζ, 0)": {"ζ = 0": [0, 0, 0, 72, 72, 72, 84, 84, 84, 84, 84, 84, 90, 90, 92, 92, 92, 94, 94, 94, 96, 101, 101, 102, 102, 102, 102, 102, 105, 115, 117, 127, 127, 127, 130, 130, 130, "…", 710, 716, 717, 724, 742, 742, 742], "ζ = 1/4*": [29, 33, 57, 70, 72, 75, 76, 78, 80, 84, 88, 89, 89, 90, 91, "…", 721, 726, 738, 741, 741], "ζ = 1/2*": [55, 55, 60, 60, 75, 75, 77, 77, 85, 85, 88, 88, 90, 90, 92, 92, 94, 94, 95, 95, 96, 96, 108, 108, 108, 108, 116, 116, 116, 116, "…", 700, 700, 711, 711, 726, 726, 728, 728, 740, 740]}, "(ζ, ζ, ζ)": {"ζ = 0": [0, 0, 0, 72, 72, 72, 84, 84, 84, 84, 84, 84, 90, 90, 92, 92, 92, 94, 94, 94, 96, 101, 101, 102, 102, 102, 102, 102, 105, 115, 117, 127, 127, 127, 130, 130, 130, "…", 710, 716, 717, 724, 742, 742, 742], "ζ = 1/2*": [66, 66, 66, 66, 71, 71, 71, 71, 88, 88, 88, 88, 90, 90, 90, 90, 93, 93, 93, 93, 107, 107, 107, 107, 108, 108, 108, 108, 119, 119, 119, 119, 127, 127, 127, 127, 127, 127, 127, 127, 142, 142, 142, 142, 150, 150, 150, 150, 151, 151, 151, 151, 153, 153, 153, 153, 178, 178, 178, 178, "…", 679, 679, 679, 679, 680, 680, 680, 680, 685, 685, 685, 685, 719, 719, 719, 719, 736, 736, 736, 736], "ζ = 1": [70, 70, 70, 70, 70, 70, 70, 70, 70, 70, 75, 75, 89, 89, 89, 89, 95, 95, 95, 95, 95, 95, 108, 108, 111, 111, 111, 111, 113, 113, 113, 113, 113, 113, 140, 140, 140, 140, 140, 140, 140, 140, 145, 145, 145, 145, 145, 145, 152, 152, 152, 152, 170, 170, 170, 170, 170, 170, 181, 181, 196, 196, 196, 196, 196, 196, "…", 635, 635, 635, 635, 635, 635, 680, 680, 680, 680, 680, 680, 694, 694, 694, 694, 694, 694, 711, 711, 730, 730, 730, 730, 730, 730]}}, "density_of_states": {"bin_width_cm-1": 40, "percent_of_modes": [0, 3, 10, 8, 5, 9, 10, 9, 8, 5, 7, 3, 3, 0, 8, 3, 3, 4, 2]}, "mean_frequency_cm-1": 336, "mean_frequency_by_element_cm-1": {"Gd": 120, "Sc": 309, "O": 401}, "debye_temperature_of_the_mean_frequency_K": 644, "widest_gap_cm-1": 53, "branch_groups": [{"branches": 192, "range_cm-1": [0, 509], "kinetic_energy_percent": {"O": 55, "Sc": 26, "Gd": 19}}, {"branches": 48, "range_cm-1": [562, 742], "kinetic_energy_percent": {"O": 80, "Sc": 20}}], "zero_point_energy_meV_per_atom": 62.4, "vibrational_free_energy_meV_per_atom": {"50 K": 62, "100 K": 61, "200 K": 51, "298 K": 34, "600 K": -57, "1000 K": -232}, "vibrational_entropy_J_per_K_mol_atoms": {"50 K": 1.3, "100 K": 5.1, "200 K": 13.4, "298 K": 20.6, "600 K": 35.8, "1000 K": 48.0}, "isochoric_heat_capacity_J_per_K_mol_atoms": {"50 K": 3.0, "100 K": 8.3, "200 K": 15.9, "298 K": 19.6, "600 K": 23.3, "1000 K": 24.3}, "isochoric_specific_heat_at_298_K_J_per_g_K": 0.441, "mean_on_site_force_constant_N_per_m": {"Gd": 174, "Sc": 324, "O": 180}, "rms_displacement_along_one_axis_at_298_K_Å": {"Gd": 0.072, "Sc": 0.069, "O": 0.084}, "rms_displacement_along_one_axis_at_0_K_Å": {"Gd": 0.033, "Sc": 0.041, "O": 0.058}}, "structure": {"cell": {"a": 12.865}, "sites": [["Gd", "24c", 0.125, 0, 0.25], ["Sc", "16a", 0, 0, 0], ["Sc", "24d", 0.375, 0, 0.25], ["O", "96h", 0.0248, 0.059, 0.6516]], "relaxed_in": "r²SCAN", "starting_structure": "a calculated one from the Alexandria database"}, "ground_state": {"method": "r²SCAN", "program": "dft", "energy_above_hull_meV_per_atom": 91, "magnetic_order": "antiferromagnetic", "kind_of_order_is_decided_in_this_method": false}, "notes_on_the_results": {"notes": ["The optical frequencies at Γ are without the shift of the longitudinal modes, which takes none above the highest.", "The zone's boundary is listed only where a wave doubles the cell. The softest mode there has 71% of its kinetic energy on Gd, 17% on Sc and 12% on O. Gd moves furthest.", "The forces are those of its calculated antiferromagnetic order at 0 K.", "The remaining notes are on the crystal's structure and ground state.", "The magnetic order is undecided, since the lowest states are too close to rank with confidence.", "The gap depends on the order: in r²SCAN and on the same k-points, another state, with a net moment of 7.0 μB per formula unit, has a gap that is 0.07 eV narrower."]}, "run_times": {"this_property": ["r²SCAN single point, 95 runs (spin-polarised): from 59 s (80 atoms, 2×2×2 k-mesh) to 3.2 min (160 atoms, 4 k-points) on 16 vCPUs, summing to 2.7 h.", "PBEsol single point, 2 runs (80 atoms, spin-polarised): 28 s (2×2×2 k-mesh) and 61 s (32 k-points) on 16 vCPUs.", "PBEsol relaxation (80 atoms, 2×2×2 k-mesh, spin-polarised, 5 steps): 48 s on 16 vCPUs (AMD EPYC).", "PBEsol single point with band energies, 2 runs (80 atoms, 32 k-points, spin-polarised): 2.0 min (bands at 18 k-points) and 2.9 min (bands at 28 k-points) on 16 vCPUs (AMD EPYC).", "PBEsol DFPT permittivity and Born charges with their ground state (80 atoms, 2×2×2 k-mesh, further k-points of its own for the field's response, spin-polarised): 2.9 min on 16 vCPUs (AMD EPYC).", "phonopy, phonon spectrum and thermal properties from given force constants (80 atoms): 22 s on 4 vCPUs (AMD EPYC).", "phonopy, phonon density of states from given force constants (80 atoms): 7 s on 4 vCPUs (AMD EPYC).", "phonopy, phonon dispersion from given force constants (80 atoms): 5 s on 4 vCPUs (AMD EPYC).", "Together these used 46 vCPU-hours."]}}